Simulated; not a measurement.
{"formula": "Y8SnBi5", "space_group": "I-4", "property": "orbital make-up of the electronic states", "method": {"name": "r²SCAN+rVV10, with Löwdin's projections of the states", "program": "our DFT code", "known_error": "In our tests on 61 crystals, our DFT code and VASP agreed within 0.05 eV on a centre and 1 point on a share nine times in ten, but another choice of orbitals often changes a share by 10 to 60% of itself, and typically moves a centre by 0.1 eV, or by 0.3 for an early metal's d and 0.7 for a metal's p."}, "notes": ["Our DFT code projects the states on free atoms' orbitals, made orthogonal by Löwdin's method, and our own script averages over energy, so counts and shares are approximate.", "A shell's centre is the mean energy of the middle 80% of its filled states, over all its element's atoms, and its marks are the means around their 10% and 90% points. Its count includes its share of the bonds, so a formally empty shell has one too.", "Energies are from the Fermi level, and states are counted down to −17 eV. A shell may have gaps between its marks, so its centre is a mean and needn't be a level. Weight in a distant band can pull a mark far out, and the centre too.", "Densities of states are of both spins, and are converged to about 5%, except beside narrow peaks and in dips. Those at the Fermi level are averaged over about 0.1 eV, so beside a steep edge they take in its tail.", "The rest of the states lies in shells that aren't named, such as most elements' outer s, or in no orbital, as between the atoms. Most metals' empty p shells aren't projected on, so their neighbours' counts and shares take in part of that weight.", "The d shell of Y is wide enough to take in part of the neighbours' states, so its weight in the filled states and at the Fermi level can be too high.", "These states are calculated without spin–orbit coupling, which would split Bi 6p and Sn 5p.", "The remaining notes are on the crystal's structure and ground state.", "r²SCAN+rVV10 can give a metal moments that are too large, or that the real one lacks, and can choose the wrong order."], "structure": {"cell": {"a": 9.326, "c": 9.38}, "sites": [["Y", "8g", 0.072, 0.1754, 0.2972], ["Y", "8g", 0.0736, 0.3176, 0.9481], ["Sn", "2a", 0, 0, 0], ["Bi", "2c", 0, 0.5, 0.25], ["Bi", "8g", 0.1225, 0.2508, 0.6225]], "relaxed_in": "r²SCAN+rVV10", "starting_structure": "a calculated one from the Alexandria database"}, "values": {"filled_shells": {"Y 4d": {"electrons_per_atom": 2.1, "centre_eV": -2.21, "lower_mark_eV": null, "upper_mark_eV": -0.3}, "Sn 5s": {"electrons_per_atom": 1.3, "centre_eV": -7.69, "lower_mark_eV": -7.8, "upper_mark_eV": -6.2}, "Sn 5p": {"electrons_per_atom": 3.2, "centre_eV": -2.14, "lower_mark_eV": -3.9, "upper_mark_eV": -1.3}, "Bi 6s": {"electrons_per_atom": 1.6, "centre_eV": -11.43, "lower_mark_eV": -11.8, "upper_mark_eV": -10.6}, "Bi 6p": {"electrons_per_atom": 3.8, "centre_eV": -3.0, "lower_mark_eV": -4.4, "upper_mark_eV": -1.8}}, "states_at_the_fermi_level_per_eV_per_atom": 0.43, "mean_states_per_eV_per_atom_in_ranges_from_the_fermi_level": {"−1.5 to 0 eV": 0.35, "−0.3 to 0 eV": 0.44, "0 to 0.3 eV": 0.56, "0 to 1.5 eV": 0.73}, "shares_at_the_fermi_level_percent": {"Y 4d": 81, "Bi 6p": 9, "Sn 5p": 2, "the rest": 7}, "states_at_the_fermi_level_per_eV_per_atom_of_its_element": {"Y 4d": 0.6, "Sn 5s": 0.005, "Sn 5p": 0.15, "Bi 6s": 0.004, "Bi 6p": 0.11}}, "ground_state": {"method": "r²SCAN+rVV10", "program": "our DFT code", "energy_above_hull_meV_per_atom": 41, "magnetic_order": "ferromagnetic"}, "notes_on_the_results": {"notes": ["Part of Y 4d lies far down, among the s bands, which pull its lower mark down to −6.9 eV, so that isn't given as a value.", "Within 1.5 eV of the Fermi level the density of states, per eV and atom and averaged over about 0.1 eV, is highest (1.01) at +0.60 eV. It stays above half of that from +0.12 to +1.03 eV. Within 1.5 eV of the Fermi level it is lowest (0.050) at −0.85 eV."]}, "run_times": {"this_property": ["Our DFT code, r²SCAN+rVV10 single point with density of states (14 atoms, 6×6×6 k-mesh, 10×10×10 k-mesh for the density of states, spin-polarised): 3.9 min on 16 vCPUs (AMD EPYC)."]}}